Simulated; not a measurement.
{"material": "amorphous SiO₂/largely crystalline HfO₂ with an oxide layer of 50% Ta and 50% Y", "family": "dipole layers between amorphous silica and largely crystalline hafnia", "design": {"dopant": "Y", "codopant": "Ta", "share": 50}, "added_cations_1e14_per_cm2": {"Ta": 3.63, "Y": 3.63}, "method": "Learned potentials made this structure. NEP89 quenched the two films, and PET-MAD relaxed them, and then, with every mass set to 25 u, melted the middle of the stack at 5000 K, held it at 3200 K for 4.5 ps, cooled it to 1400 K in 9 ps and then to 100 K, and relaxed it. r²SCAN at 500 eV (PAW, Γ point, dipole correction) then relaxed it for up to 12 steps, towards 0.12 eV/Å. Atoms tagged 0 stayed where the potentials put them, and those tagged 2 moved as one body. The undoped stacks' and crystalline oxides' values were calculated beforehand in the DFT code, with the same PAW files. A threshold shift is the vacuum step of a blank, which is the same stack with a layer of HfO₂, less this stack's.", "check_against_measurements": "This method missed its check: for six elements, differences between mean shifts were 0.32 V off, where 0.25 was allowed and predicting no change gives 0.44. That supports a large change's direction, and not its size. The other quantities are unchecked. Measured with Y alone, in other stacks: −0.14 V for 0.1 nm of its oxide, and −0.22 V for 0.7 nm (Zheng et al., IEEE Transactions on Electron Devices, 2022).", "limits": "There is no silicon channel, gate metal or fixed charge, and the layer was put at the interface by hand. The potentials have no explicit long-range electrostatics. PET-MAD's energies favour large dipoles more than r²SCAN's do, so it probably exaggerates differences between layers. The slab's free faces can set its gap. The melt's height is fixed by an assumed volume for each oxide, which the added thickness mostly repeats.", "note": "This is one small glass. Its step scatters from glass to glass by 0.6 to 1.2 V, depending on the layer, so only the mean of many is a prediction. A state's shares are as the DFT code divides it among the atoms, and another division would give other shares.", "zero_of_the_shifts": "The blank only adds HfO₂ to HfO₂, which should shift nothing, yet its vacuum step lies 0.26 ± 0.05 V from that of the stack with no layer, for an unknown cause. So the zero of these shifts is unsure by about that much, and those from the blank were mostly more negative than the measured ones. This layer's mean shift is negative from the blank and positive from the stack with no layer, so the calculation doesn't show which way it moves a threshold.", "threshold_shift_of_all_cells_V": {"mean": -0.255, "standard_error": 0.076, "cells": 125, "mean_from_the_stack_with_no_layer": 0.014}, "r2SCAN": {"vacuum_step_hafnia_less_silica_eV": -1.702, "slab_gap_eV": 3.94, "highest_filled_state_shares": {"O": 0.95, "Si": 0.04, "Hf": 0.0, "Y": 0.01, "Ta": 0.0}, "lowest_empty_state_shares": {"O": 0.35, "Si": 0.0, "Hf": 0.14, "Y": 0.01, "Ta": 0.51}, "threshold_shift_V": -0.204, "largest_force_left_eV_per_angstrom": 0.095, "dopants": {"Ta": {"effective_coordination_number": 5.05, "oxygen_bond_angstrom": 1.933, "share_of_its_oxygens_on_Si": 0.29, "share_of_its_oxygens_on_Hf": 0.52}, "Y": {"effective_coordination_number": 5.5, "oxygen_bond_angstrom": 2.293, "share_of_its_oxygens_on_Si": 0.57, "share_of_its_oxygens_on_Hf": 0.48}}, "Si_O_Si_bridges": 40, "oxygens_on_one_Si": 16, "O_O_bonds": 0}, "structure_from_the_learned_potentials": {"cell_angstrom": [10.5, 10.5, 30.0], "elements": "O O O O O Si O Si O O O O Si O Si O Si O Si O O O O Si O Si Si Si O Si O O O Si O Si Si O Si Si O O Si O O Si O Si O O O O O O O Si Si O O O O Si O O O O O O Si O O Si O Hf O O O O Hf Hf O O Hf O O Hf O O Hf O Hf O O O O O Hf O Hf O O O O O O O Hf O O O Hf Hf Hf O O Hf O Hf Hf O O O Hf Hf Hf O O O O O O Hf Hf Hf O O Hf O O O O O O Hf Y O Ta O O O O O Y O O Y O O O Ta O Y O O O Ta O Ta", "tags": "000101110101011001100000000101101110000000101101110011000101111110111101122221211211221121212222121122221221211221121212221111222112111211111212111111111111111111111111", "positions_angstrom": [[1.98, 3.914, 8.21], [7.871, 2.614, 8.328], [5.545, 5.747, 6.832], [4.327, 7.596, 9.967], [4.013, 0.08, 6.252], [8.358, 10.067, 13.635], [3.441, 5.062, 10.591], [1.601, 6.482, 15.667], [9.98, 6.447, 5.45], [9.606, 10.442, 12.653], [4.756, 4.007, 8.6], [6.93, 9.907, 12.911], [0.583, 4.335, 8.94], [6.481, 8.766, 10.753], [3.528, 8.192, 11.257], [0.914, 9.46, 9.19], [7.845, 2.907, 6.713], [10.383, 2.408, 12.372], [2.027, 10.462, 9.81], [8.814, 4.104, 6.192], [8.344, 1.584, 5.878], [6.611, 7.559, 8.509], [1.002, 4.284, 5.797], [5.262, 9.753, 6.868], [1.362, 9.98, 6.676], [8.335, 0.04, 6.4], [10.143, 5.045, 6.291], [10.166, 1.004, 11.547], [5.351, 8.254, 6.245], [7.603, 4.358, 17.111], [1.988, 4.852, 15.788], [2.798, 0.661, 8.504], [8.496, 2.976, 17.265], [6.23, 8.507, 12.373], [4.583, 2.925, 11.334], [9.176, 7.733, 6.089], [5.084, 4.227, 7.03], [10.095, 8.07, 7.386], [2.203, 3.553, 6.622], [0.196, 9.522, 7.741], [6.27, 3.27, 6.462], [4.989, 9.603, 8.455], [5.035, 3.09, 12.93], [9.394, 0.018, 7.655], [9.006, 1.143, 10.421], [4.768, 4.209, 10.269], [2.123, 1.965, 6.317], [2.092, 5.585, 11.273], [6.894, 7.326, 13.195], [6.125, 4.926, 10.865], [6.756, 10.362, 6.739], [8.835, 9.25, 5.471], [2.299, 7.171, 11.569], [4.576, 8.42, 12.48], [10.26, 2.956, 9.113], [2.582, 0.539, 6.904], [6.294, 7.138, 6.962], [3.009, 9.656, 10.79], [7.734, 7.048, 6.281], [8.408, 5.217, 12.65], [8.264, 3.596, 10.687], [7.383, 4.346, 11.806], [8.714, 8.759, 14.577], [8.493, 10.248, 20.274], [1.127, 0.842, 10.855], [10.331, 5.324, 7.893], [6.684, 3.246, 12.851], [0.871, 5.182, 10.279], [8.794, 2.548, 9.632], [4.83, 1.884, 14.03], [3.7, 4.014, 6.214], [5.618, 8.428, 9.439], [5.175, 2.452, 20.902], [1.769, 7.425, 23.022], [5.266, 0.742, 24.55], [0.018, 1.056, 22.723], [5.265, 3.55, 24.487], [4.458, 4.464, 13.598], [8.769, 2.175, 23.017], [5.248, 6.294, 18.931], [1.735, 10.166, 20.665], [1.766, 0.743, 24.545], [3.482, 3.88, 20.47], [3.357, 5.288, 18.891], [5.27, 8.803, 24.496], [5.269, 7.426, 23.026], [0.199, 6.664, 14.965], [1.728, 2.457, 20.876], [3.519, 10.091, 24.121], [3.682, 7.806, 18.795], [0.02, 10.093, 24.119], [8.809, 2.51, 20.84], [3.518, 1.057, 22.729], [8.769, 5.99, 24.547], [5.264, 5.989, 24.549], [7.022, 8.834, 22.544], [1.755, 1.213, 19.187], [0.018, 6.309, 22.727], [8.823, 1.388, 18.951], [7.873, 0.304, 17.538], [1.767, 5.989, 24.543], [3.518, 6.31, 22.727], [1.765, 3.55, 24.482], [7.018, 6.31, 22.734], [5.475, 10.133, 20.113], [3.512, 3.579, 22.532], [0.016, 4.839, 24.112], [1.812, 1.876, 17.036], [0.018, 8.83, 22.541], [8.801, 7.746, 20.863], [10.456, 3.97, 20.44], [3.514, 4.839, 24.113], [5.267, 2.175, 23.02], [0.062, 2.667, 18.895], [6.895, 2.118, 19.142], [7.02, 10.092, 24.125], [5.224, 7.687, 20.892], [1.767, 2.174, 23.014], [6.996, 8.805, 20.476], [1.771, 8.801, 24.491], [8.767, 3.551, 24.486], [0.013, 3.58, 22.529], [3.565, 9.104, 20.382], [4.15, 5.11, 15.461], [10.363, 9.29, 20.422], [5.3, 4.962, 20.52], [7.016, 3.584, 22.534], [7.018, 1.06, 22.736], [8.77, 8.802, 24.499], [8.691, 5.007, 20.138], [4.148, 3.331, 16.19], [7.016, 4.84, 24.118], [6.952, 3.71, 20.387], [5.04, 1.275, 18.954], [8.073, 0.567, 14.911], [8.773, 0.744, 24.547], [9.002, 6.67, 18.776], [0.188, 7.756, 19.181], [3.358, 10.47, 18.786], [7.007, 7.376, 19.012], [0.019, 0.151, 18.854], [3.527, 8.833, 22.54], [3.196, 10.276, 15.667], [8.769, 7.429, 23.027], [0.281, 3.759, 16.945], [2.092, 7.581, 20.797], [1.867, 6.516, 19.172], [5.081, 1.188, 16.927], [0.325, 5.31, 18.637], [8.719, 5.541, 17.007], [1.802, 7.08, 17.208], [3.046, 6.97, 15.028], [8.557, 6.408, 14.38], [6.651, 4.665, 18.42], [10.082, 3.78, 14.852], [3.922, 8.411, 16.544], [1.662, 4.857, 12.676], [6.133, 8.877, 16.28], [8.814, 8.139, 17.305], [0.843, 3.427, 13.593], [1.694, 5.058, 20.669], [6.525, 2.07, 15.491], [2.079, 2.272, 14.334], [3.462, 2.536, 19.0], [6.766, 4.283, 15.728], [7.876, 9.377, 16.334], [4.969, 6.327, 16.893], [3.251, 1.608, 15.81]]}, "structure_after_r2SCAN": {"cell_angstrom": [10.5, 10.5, 30.0], "elements": "O O O O O Si O Si O O O O Si O Si O Si O Si O O O O Si O Si Si Si O Si O O O Si O Si Si O Si Si O O Si O O Si O Si O O O O O O O Si Si O O O O Si O O O O O O Si O O Si O Hf O O O O Hf Hf O O Hf O O Hf O O Hf O Hf O O O O O Hf O Hf O O O O O O O Hf O O O Hf Hf Hf O O Hf O Hf Hf O O O Hf Hf Hf O O O O O O Hf Hf Hf O O Hf O O O O O O Hf Y O Ta O O O O O Y O O Y O O O Ta O Y O O O Ta O Ta", "tags": "000101110101011001100000000101101110000000101101110011000101111110111101122221211211221121212222121122221221211221121212221111222112111211111212111111111111111111111111", "positions_angstrom": [[1.98, 3.914, 8.21], [7.871, 2.614, 8.328], [5.545, 5.747, 6.832], [4.33, 7.664, 9.975], [4.013, 0.08, 6.252], [8.284, 10.34, 13.479], [3.43, 5.212, 10.484], [1.594, 7.045, 15.422], [9.98, 6.447, 5.45], [9.607, 10.486, 12.548], [4.756, 4.007, 8.6], [6.857, 10.131, 12.77], [0.583, 4.335, 8.94], [6.505, 8.843, 10.702], [3.512, 8.314, 11.221], [0.914, 9.46, 9.19], [7.845, 2.907, 6.713], [10.281, 2.492, 12.259], [2.0, 10.507, 9.787], [8.814, 4.104, 6.192], [8.344, 1.584, 5.878], [6.611, 7.559, 8.509], [1.002, 4.284, 5.797], [5.262, 9.753, 6.868], [1.362, 9.98, 6.676], [8.335, 0.04, 6.4], [10.143, 5.045, 6.291], [10.142, 1.07, 11.464], [5.351, 8.254, 6.245], [7.529, 5.144, 16.849], [2.047, 5.465, 15.682], [2.798, 0.661, 8.504], [8.458, 3.802, 17.031], [6.19, 8.702, 12.305], [4.578, 3.111, 11.308], [9.176, 7.733, 6.089], [5.084, 4.227, 7.03], [10.095, 8.07, 7.386], [2.203, 3.553, 6.622], [0.196, 9.522, 7.741], [6.27, 3.27, 6.462], [4.989, 9.603, 8.455], [5.017, 3.455, 12.861], [9.394, 0.018, 7.655], [8.95, 1.17, 10.375], [4.762, 4.347, 10.214], [2.123, 1.965, 6.317], [2.089, 5.738, 11.168], [6.82, 7.544, 13.177], [6.13, 5.083, 10.761], [6.756, 10.362, 6.739], [8.835, 9.25, 5.471], [2.253, 7.321, 11.469], [4.551, 8.595, 12.436], [10.26, 2.956, 9.113], [2.582, 0.539, 6.904], [6.294, 7.138, 6.962], [3.011, 9.778, 10.779], [7.734, 7.048, 6.281], [8.434, 5.47, 12.467], [8.235, 3.654, 10.66], [7.398, 4.543, 11.708], [8.55, 9.125, 14.561], [8.378, 10.993, 19.911], [1.099, 0.93, 10.783], [10.331, 5.324, 7.893], [6.678, 3.535, 12.838], [0.851, 5.237, 10.242], [8.776, 2.591, 9.626], [4.778, 2.329, 14.016], [3.7, 4.014, 6.214], [5.631, 8.449, 9.421], [5.11, 3.206, 20.611], [1.699, 8.212, 22.717], [5.196, 1.53, 24.245], [-0.052, 1.843, 22.418], [5.195, 4.337, 24.183], [4.467, 4.891, 13.373], [8.699, 2.962, 22.712], [5.18, 7.006, 18.642], [1.641, 10.895, 20.368], [1.696, 1.53, 24.24], [3.415, 4.629, 20.17], [3.295, 6.003, 18.606], [5.2, 9.59, 24.191], [5.2, 8.214, 22.721], [0.156, 7.094, 14.77], [1.651, 3.221, 20.584], [3.449, 10.878, 23.816], [3.615, 8.522, 18.496], [-0.05, 10.88, 23.814], [8.75, 3.259, 20.533], [3.448, 1.844, 22.425], [8.699, 6.777, 24.242], [5.194, 6.776, 24.244], [6.952, 9.622, 22.24], [1.692, 1.939, 18.902], [-0.052, 7.096, 22.423], [8.752, 2.137, 18.637], [7.807, 1.221, 17.075], [1.697, 6.776, 24.238], [3.448, 7.097, 22.422], [1.695, 4.337, 24.177], [6.948, 7.098, 22.429], [5.416, 10.866, 19.847], [3.442, 4.366, 22.227], [-0.054, 5.626, 23.807], [1.798, 2.542, 16.793], [-0.052, 9.617, 22.236], [8.744, 8.516, 20.567], [10.393, 4.708, 20.134], [3.444, 5.626, 23.809], [5.197, 2.962, 22.716], [0.013, 3.384, 18.611], [6.832, 2.847, 18.863], [6.95, 10.88, 23.821], [5.14, 8.446, 20.605], [1.697, 2.962, 22.709], [6.918, 9.531, 20.171], [1.702, 9.588, 24.186], [8.697, 4.338, 24.181], [-0.057, 4.368, 22.224], [3.498, 9.834, 20.083], [4.169, 5.693, 15.197], [10.274, 10.05, 20.099], [5.233, 5.705, 20.245], [6.946, 4.371, 22.23], [6.948, 1.847, 22.431], [8.7, 9.589, 24.194], [8.614, 5.75, 19.877], [4.162, 3.972, 16.001], [6.946, 5.627, 23.814], [6.884, 4.456, 20.089], [4.978, 2.009, 18.724], [8.026, 1.022, 14.578], [8.703, 1.531, 24.242], [8.961, 7.406, 18.553], [0.178, 8.468, 18.952], [3.304, 11.216, 18.542], [6.933, 8.028, 18.792], [-0.061, 0.893, 18.549], [3.457, 9.62, 22.235], [3.175, 10.875, 15.47], [8.7, 8.216, 22.722], [0.357, 4.395, 16.676], [2.077, 8.312, 20.512], [1.815, 7.247, 18.89], [5.08, 1.836, 16.716], [0.234, 6.034, 18.336], [8.524, 6.427, 16.73], [1.766, 7.776, 16.91], [2.999, 7.534, 14.715], [8.517, 6.706, 14.226], [6.55, 5.366, 18.14], [10.041, 4.196, 14.657], [3.839, 8.986, 16.237], [1.663, 5.079, 12.593], [6.058, 9.553, 16.257], [8.778, 9.097, 17.397], [0.71, 3.671, 13.361], [1.615, 5.812, 20.37], [6.678, 2.66, 15.374], [2.045, 2.721, 14.146], [3.4, 3.271, 18.729], [6.77, 4.979, 15.424], [7.793, 10.041, 16.184], [4.928, 6.969, 16.61], [3.322, 2.195, 15.625]]}, "run_times": ["melt and quench of 2 cells with the learned potential PET-MAD, 64 runs (168 atoms): 2,266 to 6,217 s each on 4 vCPUs (AMD EPYC, Intel Xeon).", "r²SCAN relaxation, 128 runs (168 atoms): 132 to 744 s each on 16 vCPUs (AMD EPYC, Intel Xeon).", "HSE06 single point, 4 runs (168 atoms): 416 to 631 s each on 16 vCPUs (AMD EPYC)."]}